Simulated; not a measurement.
{"formula": "La2Cu4Al3Sn", "space_group": "P-4m2", "property": "optical response and colour of a metal", "method": {"name": "r²SCAN", "program": "dft", "known_error": "In our tests on 21 metals, its reflectance near 633 nm missed the measured one by 4 percentage points in the median, but by 19 to 28 in copper, TiN and AuAl₂, and in an earlier test by 38 in VN."}, "notes": ["The spectrum is that of independent particles, without local fields or spin–orbit coupling. The free electrons' damping isn't calculated, but taken as 0.1 eV. The transitions between bands are smeared by 0.1 eV, and their lifetimes, which would smooth peaks and dips, are left out.", "A reflectance is a flat surface's at normal incidence, and the colour is that of its mirror reflection in daylight. They and ε are means over polarisations. The film is free-standing and has that mean ε, and the sunlight is AM1.5G. The sphere is far smaller than the wavelength, and a value for a range is a mean over photon energy.", "r²SCAN puts the filled d bands of Cu too high, so any transitions from them begin too low, in a true metal by some tenths of an eV. r²SCAN misplaces the f levels of La, so the transitions from or to them are unreliable.", "The lowest plasmon is taken as the first energy at which ε₁ rises through zero with an ε₂ under 2, or under 5 if that zero is sharp. The strongest peak of energy loss can lie far higher. Over 8 eV ε₁ often grazes zero, so the plasmon can be many eV wide, and another zero could have counted. Its energy hasn't been tested against measurement."], "structure": {"cell": {"a": 4.322, "c": 10.356}, "sites": [["La", "2g", 0, 0.5, 0.2378], ["Cu", "1a", 0, 0, 0], ["Cu", "1b", 0.5, 0.5, 0], ["Cu", "2g", 0, 0.5, 0.6426], ["Al", "1c", 0.5, 0.5, 0.5], ["Al", "2g", 0, 0.5, 0.8838], ["Sn", "1d", 0, 0, 0.5]], "relaxed_in": "r²SCAN", "starting_structure": "a calculated one from the Alexandria database"}, "values": {"unscreened_plasma_energy_of_free_electrons_eV": 4.48, "least_unscreened_plasma_energy_over_polarisations_eV": 3.66, "polarisation_of_plasmon_and_onset": "across c", "lowest_plasmon_eV": 12.93, "interband_onset_eV": null, "reflectance_percent": {"450 nm": 51, "550 nm": 53, "633 nm": 51, "650 nm": 51}, "permittivity_at_633_nm": {"ε1": -1.3, "ε2": 16}, "interband_ε2": {"0.5 eV": 59, "0.75 eV": 36, "1 eV": 23, "1.25 eV": 19, "1.5 eV": 18, "2 eV": 16, "3 eV": 9.2, "5 eV": 8.6}, "plasmonic_quality_−ε1/ε2_at_633_nm": 0.08, "colour_CIELAB": {"L*": 77, "a*": -2, "b*": 2, "C*": 3}, "sunlight_absorbed_by_an_opaque_piece_percent": 40, "daylight_through_a_10_nm_film_percent": 28, "width_of_hyperbolic_range_eV": 0.0, "absorption_of_a_small_sphere_in_water_um2_per_um3": {"400 to 700 nm": 20, "700 to 1350 nm": 7.2}, "mean_interband_ε2_from_800_to_2500_nm": 28}, "ground_state": {"method": "r²SCAN", "program": "dft", "energy_above_hull_meV_per_atom": 96, "magnetic_order": "none"}, "notes_on_the_results": {"notes": ["The free electrons' plasma energy is 4.48 eV (4.8 across c and 3.7 along c). The plasmon is given for light polarised across c, where the crystal conducts best. That polarisation's ε₁ first rises through zero at 3.37 eV, but with an ε₂ of 8.6 that is too damped to count as a plasmon. The lowest zero that is sharp, or has little loss, is the plasmon at 12.93 eV.", "For light polarised across c, the ε₂ of the transitions between bands is already over 1 at 0.3 eV, the lowest energy that is looked at, so no onset is given. A clear window, in which it stays under 1 just above the plasmon, is looked for only where the plasmon lies under 5 eV.", "At 633 nm, by axis, ε is −2.6 + 18i across c and 1.3 + 11i along c. Depending on the polarisation, it reflects 55% across c and 42% along c, a contrast of 12 points by the unrounded values.", "The absorption of a small sphere of it in water has no strong, clear peak between 0.5 and 5 eV, but rises to 61 μm² per μm³ by 5 eV. The sphere's plasmon needs ε₁ near −3.5 and a small ε₂.", "From 1.79 eV to 3.37 eV, ε₁ is negative for one polarisation and positive for another, and that is the widest of several such stretches. But to count as hyperbolic it has to be larger in size than ε₂ in both, and no such range is 0.05 eV wide. Within that stretch it comes nearest at 3.07 eV, where ε is −2.4 + 8.4i across c and 2.9 + 10i along c."]}, "run_times": {"this_property": ["r²SCAN single point with independent-particle optics (10 atoms, 294 k-points, 147-point k-mesh for the optics, 144 bands, k·p interpolation between the k-points): 68 s on 4 vCPUs (AMD EPYC)."]}}